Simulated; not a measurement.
{"formula": "Ca2ZnPtO6", "space_group": "P2_1/c", "property": "relaxed structure and formation energy", "method": {"name": "r²SCAN", "program": "our DFT code", "known_error": "On oxides and halides in our tests, it missed measured formation enthalpies by 0.07 eV per atom and volumes by 1% on average. Its competing phases and elements may have used any of our builds. Put on one zero, their energies agreed within 0.13 meV per atom in nine of ten, but about one magnetic run in fifty ended in another state."}, "notes": ["A learned potential took the relaxation's first steps, and DFT finished it. No distortion of lower symmetry was looked for, except any that an order of spins or orbitals brings, so the crystal may be unstable against one.", "The values with spin–orbit coupling rest on a further run, with no atom moved and the spins started along c. All the others leave it out. In our tests on six compounds, our DFT code and VASP differed by 0.01 eV per atom on average in the coupling's effect on the formation energy.", "The hull is built from a list of measured and predicted phases of these elements, in the same method. Most of those were relaxed by a learned potential and then loosely by DFT, which in a few left the potential's cell as it was.", "In our tests the cohesive energies of 22 transition metals missed by 0.4 eV per atom on average, and a compound carries its elements' errors in proportion.", "The states at the Fermi level are averaged over about 0.1 eV.", "A label such as O1 counts that element's sites, in the structure's order.", "The formation energy is relative to fcc Ca, hcp Zn, fcc Pt and O₂ molecules.", "Our list of phases has no other structure of this formula, so none was compared.", "Without a U, r²SCAN can turn an insulating oxide or halide with moments into a metal.", "The magnetic orders were compared without spin–orbit coupling, which is strong on Pt, and can change which is lowest.", "r²SCAN can give a metal moments that are too large, or that the real one lacks, and can choose the wrong order."], "caution": "Some of these results are doubtful; see the notes after them.", "structure": {"cell": {"a": 5.393, "b": 5.614, "c": 9.351, "beta": 125.09}, "sites": [["Ca", "4e", 0.233, 0.0631, 0.7482], ["Zn", "2a", 0, 0, 0], ["Pt", "2d", 0.5, 0, 0.5], ["O", "4e", 0.1554, 0.1922, 0.4512], ["O", "4e", 0.2603, 0.7094, 0.4469], ["O", "4e", 0.354, 0.0313, 0.2547]], "relaxed_in": "r²SCAN", "before_relaxation": {"source": "a calculated one from the Alexandria database", "space_group": "P2_1/c", "cell": {"a": 5.467, "b": 5.689, "c": 9.472, "beta": 125.1}, "sites": [["Ca", "4e", 0.2324, 0.0642, 0.7482], ["Zn", "2a", 0, 0, 0], ["Pt", "2d", 0.5, 0, 0.5], ["O", "4e", 0.1511, 0.1913, 0.4487], ["O", "4e", 0.2592, 0.7081, 0.4441], ["O", "4e", 0.359, 0.0343, 0.2547]]}}, "values": {"formation_energy_eV_per_atom": -1.818, "energy_above_hull_meV_per_atom": 78, "cohesive_energy_eV_per_atom": 4.65, "band_gap_eV": 0.0, "states_at_fermi_level_per_eV_per_atom": 0.42, "unenhanced_sommerfeld_coefficient_mJ_per_K2_per_mol_of_atoms": 1.0, "density_g_per_cm3": 6.26, "volume_Å3_per_atom": 11.58, "magnetic_order": "ferromagnetic", "kind_of_order_is_decided_in_this_method": true, "net_moment_μB_per_formula_unit": 2.0, "formation_energy_with_spin_orbit_eV_per_atom": -1.839, "band_gap_with_spin_orbit_eV": 0.0, "states_at_fermi_level_with_spin_orbit_per_eV_per_atom": 0.34, "dimensions_of_bonding": 3, "is_polar": false, "nearest_neighbours_Å": {"Pt–O": 1.96, "Zn–O": 2.03, "Ca–O": 2.3}, "neighbours": {"Ca": "8 O at 2.30 to 2.70 Å [1 more O at 3.19 Å]", "Zn": "6 O (2 at 2.03, 2 at 2.08 and 2 at 2.10 Å) [ZnO₆ octahedron]", "Pt": "6 O at 1.96 Å [PtO₆ octahedron]", "O1": "1 Pt at 1.96 Å, 1 Zn at 2.08 Å and 3 Ca (1 at 2.33, 1 at 2.56 and 1 at 2.66 Å)", "O2": "1 Pt at 1.96 Å, 1 Zn at 2.10 Å and 3 Ca (1 at 2.35, 1 at 2.54 and 1 at 2.70 Å)", "O3": "1 Pt at 1.96 Å, 1 Zn at 2.03 Å (Pt–O–Zn 147°) and 2 Ca at 2.30 and 2.36 Å"}, "shortest_distances_of_other_pairs_Å": {"Ca–Zn": 3.1, "Ca–Pt": 3.12, "Ca–Ca": 3.78, "Zn–Pt": 3.83}, "lowest_mixture_of_other_formulas": [{"formula": "Ca5Pt3O12", "space_group": "P-62m", "share_of_atoms": 0.667, "formation_energy_eV_per_atom": -2.027, "structure_is_from": "our own calculations"}, {"formula": "ZnO", "space_group": "P6_3mc", "share_of_atoms": 0.2, "formation_energy_eV_per_atom": -1.636, "structure_is_from": "the Materials Project"}, {"formula": "CaO2", "space_group": "C2/c", "share_of_atoms": 0.1, "formation_energy_eV_per_atom": -2.161, "structure_is_from": "OQMD"}, {"formula": "O2", "space_group": "C2/m", "share_of_atoms": 0.033, "formation_energy_eV_per_atom": -0.028, "structure_is_from": "the Materials Project"}], "energy_above_that_mixture_meV_per_atom": 78}, "notes_on_the_results": {"notes": ["Through its 8 O, Ca shares faces with 1 Zn and 1 Pt, edges with 4 Ca, 2 Zn and 2 Pt, and corners with 6 Ca, 1 Zn and 1 Pt. Through its 6 O, Zn shares faces with 2 Ca, edges with 4 Ca, and corners with 2 Ca and 6 Pt. Through its 6 O, Pt shares faces with 2 Ca, edges with 4 Ca, and corners with 2 Ca and 6 Zn.", "By the formula's charges, its Pt has four 5d electrons, and in an octahedron spin–orbit coupling usually leaves such an ion with no moment (J = 0). So the real crystal may well have no moments on Pt, and no order of them. In our tests K₂OsBr₆ and Ba₂YIrO₆ kept their moments even with the coupling, though both are really non-magnetic (Warzanowski et al., doi:10.1103/PhysRevB.108.125120, 2023; and Hammerath et al., arXiv:1707.06027, 2017).", "Spin–orbit coupling takes its largest spin moment from 0.56 to 0.37 μB."]}, "run_times": {"relaxation_and_ground_state": ["The learned potential PET-MAD, first guess at the structure, which DFT may not use (20 atoms): 9 s on 4 vCPUs (Intel Xeon).", "Our DFT code, r²SCAN single point, 2 runs (20 atoms): 17 s (36 k-points, spin-polarised) and 21 s (120 k-points, light settings) on 4 vCPUs (AMD EPYC).", "Our DFT code, r²SCAN single point, 17 runs (spin-polarised): from 9 s (20 atoms, 108 k-points, light settings) to 77 s (80 atoms, 126 k-points) on 16 vCPUs (AMD EPYC), summing to 7.0 min.", "Our DFT code, r²SCAN relaxation, 2 runs (spin-polarised): 29 s (20 atoms, 180 k-points, 6 steps) and 60 s (40 atoms, 96 k-points, 7 steps) on 16 vCPUs (AMD EPYC).", "Our DFT code, r²SCAN single point with band energies, 3 runs (20 atoms, 504 k-points, spin-polarised): from 38 s (bands at 30 k-points) to 48 s (bands at 272 k-points) on 16 vCPUs (AMD EPYC), summing to 2.1 min.", "Our DFT code, r²SCAN single point with density of states (20 atoms, 90 k-points, 720-point k-mesh for the density of states, spin-polarised): 23 s on 16 vCPUs (AMD EPYC).", "Our DFT code, r²SCAN+SOC single point with density of states (20 atoms, 90 k-points, 720-point k-mesh for the density of states): 2.5 min on 16 vCPUs (AMD EPYC).", "Together these used 3.6 vCPU-hours."]}}